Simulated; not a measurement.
{"formula": "Y6RuSe5", "space_group": "C2/m", "property": "Mössbauer parameters", "of": {"nucleus": "99Ru"}, "method": {"name": "r²SCAN", "program": "dft", "known_error": "In our tests its isomer shifts missed 11 measured ones by 0.06 mm/s on average, of a range of 1.9."}, "notes": ["The parameters are for atoms at rest. Velocities are for the γ ray of 89.4 keV. The coupling is eQVzz, for the excited level's tabulated quadrupole moment Q of +231 mb (Stone, IAEA, INDC(NDS)-0833, 2021).", "The hyperfine field rests on the calculated magnetic order, leaves out its orbital and dipolar parts, which can be as large, and isn't given as a value. In our tests on two oxides, with parallel spins, it was 0.9 and 2.9 times the measured one.", "The isomer shift is against Ru metal, from the density at the nucleus by a straight line that is fitted to the measured shifts of 11 sites. Four of those are complex ions, which we calculated in salts of our own choice. We haven't compared this nucleus's calculated couplings with measured ones.", "The gradients are those of the magnetic state, whose order, uneven filling of the orbitals or slight distortion can give a site a gradient or an asymmetry that the structure's symmetry forbids."], "caution": "The crystal's structure or ground state is in some doubt; see the notes after the results.", "structure": {"cell": {"a": 7.153, "b": 12.382, "c": 7.125, "beta": 109.56}, "sites": [["Y", "4i", 0.2281, 0, 0.766], ["Y", "8j", 0.2303, 0.1543, 0.2316], ["Ru", "2a", 0, 0, 0], ["Se", "2d", 0, 0.5, 0.5], ["Se", "4g", 0, 0.3348, 0], ["Se", "4h", 0, 0.1754, 0.5]], "relaxed_in": "r²SCAN", "starting_structure": "a calculated one from the Alexandria database"}, "values": {"sites": {"Ru": {"isomer_shift_mm_per_s": 0.51, "quadrupole_coupling_mm_per_s": -0.5, "Vzz_1e21_V_per_m2": -6.41, "asymmetry": 0.28, "Vzz_axis": "at 49° to its shortest bond (to Y)", "contact_hyperfine_field_T": null}}}, "ground_state": {"method": "r²SCAN", "program": "dft", "energy_above_hull_meV_per_atom": 0, "magnetic_order": "antiferromagnetic", "kind_of_order_is_decided_in_this_method": false}, "notes_on_the_results": {"notes": ["At Ru the calculation gives a contact hyperfine field of size 8.9 T.", "By Löwdin's projections, Ru's d orbitals hold 7.51 electrons, and dxy + dx²−y² − (dxz + dyz)/2 − dz² is +0.01, with z along the axis of Vzz. These counts move charge from anions to cations, so they compare only between sites with like neighbours, and to about 0.03 electron. A positive imbalance makes Vzz more positive, but uneven p orbitals, which aren't counted, often outweigh it.", "The remaining notes are on the crystal's structure and ground state.", "The magnetic order is undecided, since the lowest states are too close to rank with confidence. DFT often gives a metal weak moments that the real one lacks, so this one's may not be real.", "In its magnetic order, a distortion strains the crystal by up to 0.2%, which is averaged out in the structure that is given."]}, "run_times": {"this_property": ["r²SCAN single point with electric field gradients, 2 runs (24 atoms, spin-polarised): 3.0 min (168 k-points) and 18 min (360 k-points) on 16 vCPUs (AMD EPYC).", "r²SCAN single point (24 atoms, 144 k-points, spin-polarised): 2.9 min on 16 vCPUs (AMD EPYC).", "Together these used 6.5 vCPU-hours."]}}